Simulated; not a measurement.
{"series": "Binding of L, with a charge of −1, to give Mn(II) with 4 × L, at a net charge of −2", "what_changes": "the ligand L", "about": "These values are gathered from the members' own records, and the series may have further members that aren't given here. A pair of members is compared in the methods that have both. The methods disagree on it if two put it in opposite orders, each by more than any stated margin, and it's otherwise too close to tell if one is within that margin. Signs are counted likewise. A percentage is null where the mean size is within the margin. Agreement between methods doesn't show that they're right.", "quantities": [{"quantity": "log₁₀ K of binding, with 12 outer waters", "methods_and_checks": ["Single points in def2-TZVPD and SMD water, with any CCSD(T) in a local approximation (DLPNO) and near its basis limit, on B3LYP-D4's structures and vibrations of the lowest forms that a learned potential proposed, at 25 °C. Any CCSD(T) has ωB97M-V's outer waters. All methods share their arrangements, which scatter by about 6 kJ/mol a solute, so small differences between members may be chance. Against 553 binding constants that were measured, or follow from measured constants, ωB97M-V's values with 12 outer waters were 2.5 powers of ten off on average (50% of their mean size), with a mean error of +1.8. The other methods' average misses were: PBE0-D3(BJ) 3.3, r²SCAN-D4 2.9, CCSD(T) 2.5 (on 131). Between like-charged cases that differ only in the ion or the ligand, the 2741 changes were off by 67% of their measured mean size, and 92% of the 1754 of a power of ten or more had the right sign. Within one oxidation state, the 2708 changes were off by 67% of their measured mean size, and 92% of the 1736 of a power of ten or more had the right sign. The check of ωB97M-V, whose marks were 2 powers of ten, 50% and 85%, was missed."], "members": [{"member": "chloride, as Cl⁻", "note": "[MnCl₃(H₂O)₂]⁻ + Cl⁻ ⇌ [MnCl₄]²⁻ + 2 H₂O.", "ωB97M-V": -4.1, "PBE0-D3(BJ)": -2.6, "r²SCAN-D4": -4.6}, {"member": "fluoride, as F⁻", "note": "[MnF₃(H₂O)₃]⁻ + F⁻ ⇌ [MnF₄(H₂O)₂]²⁻ + H₂O.", "ωB97M-V": -0.5, "PBE0-D3(BJ)": -1.9, "r²SCAN-D4": -1.8}], "agreement": {"margin": 0.5, "all methods": {"on_each_member's_sign": {"agree": 1, "disagree": 0, "too_close_to_tell": 1}, "on_each_pair's_order": {"agree": 1, "disagree": 0}}, "PBE0-D3(BJ) against ωB97M-V": {"on_each_member's_sign": {"agree": 1, "disagree": 0, "too_close_to_tell": 1}, "on_each_pair's_order": {"agree": 1, "disagree": 0}, "mean_difference": 0.05, "mean_absolute_difference_as_percent_of_the_mean_size": 63.0, "mean_absolute_difference_in_changes_between_members_as_percent_of_their_mean_size": 80.6}, "r²SCAN-D4 against ωB97M-V": {"on_each_member's_sign": {"agree": 1, "disagree": 0, "too_close_to_tell": 1}, "on_each_pair's_order": {"agree": 1, "disagree": 0}, "mean_difference": -0.9, "mean_absolute_difference_as_percent_of_the_mean_size": 39.1, "mean_absolute_difference_in_changes_between_members_as_percent_of_their_mean_size": 22.2}}}, {"quantity": "log₁₀ K of binding, with no outer waters", "methods_and_checks": ["Single points in def2-TZVPD and SMD water, with any CCSD(T) in a local approximation (DLPNO) and near its basis limit, on B3LYP-D4's structures and vibrations of the lowest forms that a learned potential proposed, at 25 °C. Each species' form was chosen by ωB97M-V, allowing for outer waters, and so needn't be its lowest without them, or in another method. Against 553 binding constants that were measured, or follow from measured constants, ωB97M-V's values with no outer waters were 9.3 powers of ten off on average (185% of their mean size), with a mean error of +9.3. The other methods' average misses were: PBE0-D3(BJ) 10.0, r²SCAN-D4 10.1, LC-ωPBE-D3(BJ) 10.4, CCSD(T) 9.1 (on 188). Between like-charged cases that differ only in the ion or the ligand, the 2741 changes were off by 121% of their measured mean size, and 93% of the 1754 of a power of ten or more had the right sign. Within one oxidation state, the 2708 changes were off by 120% of their measured mean size, and 93% of the 1736 of a power of ten or more had the right sign. The check of ωB97M-V, whose marks were 2 powers of ten, 50% and 85%, was missed."], "members": [{"member": "chloride, as Cl⁻", "note": "[MnCl₃(H₂O)₂]⁻ + Cl⁻ ⇌ [MnCl₄]²⁻ + 2 H₂O.", "ωB97M-V": 5.8, "PBE0-D3(BJ)": 6.7, "r²SCAN-D4": 6.3, "LC-ωPBE-D3(BJ)": 7.2}, {"member": "fluoride, as F⁻", "note": "[MnF₃(H₂O)₃]⁻ + F⁻ ⇌ [MnF₄]²⁻ + 3 H₂O.", "ωB97M-V": 12.0, "PBE0-D3(BJ)": 12.9, "r²SCAN-D4": 11.7, "LC-ωPBE-D3(BJ)": 13.5}], "agreement": {"margin": 0.5, "all methods": {"on_each_member's_sign": {"agree": 2, "disagree": 0}, "on_each_pair's_order": {"agree": 1, "disagree": 0}}, "PBE0-D3(BJ) against ωB97M-V": {"on_each_member's_sign": {"agree": 2, "disagree": 0}, "on_each_pair's_order": {"agree": 1, "disagree": 0}, "mean_difference": 0.9, "mean_absolute_difference_as_percent_of_the_mean_size": 10.1, "mean_absolute_difference_in_changes_between_members_as_percent_of_their_mean_size": 0.0}, "r²SCAN-D4 against ωB97M-V": {"on_each_member's_sign": {"agree": 2, "disagree": 0}, "on_each_pair's_order": {"agree": 1, "disagree": 0}, "mean_difference": 0.1, "mean_absolute_difference_as_percent_of_the_mean_size": 4.5, "mean_absolute_difference_in_changes_between_members_as_percent_of_their_mean_size": 12.9}, "LC-ωPBE-D3(BJ) against ωB97M-V": {"on_each_member's_sign": {"agree": 2, "disagree": 0}, "on_each_pair's_order": {"agree": 1, "disagree": 0}, "mean_difference": 1.45, "mean_absolute_difference_as_percent_of_the_mean_size": 16.3, "mean_absolute_difference_in_changes_between_members_as_percent_of_their_mean_size": 1.6}}}, {"quantity": "the product's shortest bond from the centre to that ligand, in Å", "methods_and_checks": ["B3LYP-D4 in C-PCM water, with no outer waters. Each species' form was chosen by ωB97M-V, allowing for outer waters, and so needn't be its lowest without them, or in another method."], "members": [{"member": "chloride, as Cl⁻", "note": "In [MnCl₄]²⁻.", "B3LYP-D4": 2.403}, {"member": "fluoride, as F⁻", "note": "In [MnF₄]²⁻.", "B3LYP-D4": 2.011}]}]}